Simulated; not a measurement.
{"subject": "A step of wet etching: the Ge–H bond of GeH(GeH₃)₂–H, attacked in water by HF, with no further water molecules", "context": "The cluster is a free molecule that stands for one site of germanium, with no lattice to hold it. The etchant is met in dilute HF. Clusters and etchants are crossed systematically, so this needn't be a workable etch, and one step's rate isn't a film's etch rate.", "cluster_smiles": "[GeH3][GeH:1]([GeH3])[H:2]", "etchant_smiles": "[FH:3]", "numbered_atoms": "1 is the centre, 2 leaves it, and 3 or an atom like it attacks. Protons on N, O, S and halogens are free to move, so the names are of the starting forms.", "total_charge": 0, "method": {"search": "A learned potential (OrbMol-v2), with a correction for the solvent that we fitted to DFT, searched at random for the complexes, intermediates and saddles, with protons passing directly or by way of the other molecules. It kept only paths on which the named etchant breaks the named bond, though a water may bind the centre too, and which leave the cluster's other bonds whole. So an attack by another of the molecules, on another bond or on a capping group may be faster. Most of that search ran on a quicker network that we taught to copy the potential, which then refined the lowest. All structures are closed shells, so no path by way of radicals, or of the solid's own electrons and holes, was searched.", "structures_and_vibrations": "B3LYP-D4 in PySCF, in a C-PCM continuum of water with SMD's radii (but at least 2 Å for metals), then converged the lowest candidates, followed each saddle downhill to both its ends by relaxations in short steps, and gave the vibrations, by differences of its forces. Its basis is def2-SVP on H to F, and def2-TZVP on heavier atoms without the main groups' f functions, with diffuse functions on N, chalcogens and halogens. Every structure, vibration and energy here is from DFT or beyond. ", "energies": "Final energies are single points by PySCF, in the def2-TZVPD basis with density fitting, in SMD's continuum of water at 25 °C, with SMD18's radii for Br and I and at least 2 Å for each metal. Elements past Kr have def2's scalar-relativistic core potentials, and there is no other relativity, no spin–orbit coupling and no counterpoise correction. The second continuum is C-PCM, with 1.2 times the van der Waals radii (1.32 Å for H, and at least 2.4 Å for metals) and no surface tensions. The values in a vacuum are on the same structures. There most ions with two or more negative charges don't bind their last electrons, which only the basis holds in. CCSD(T) is a composite estimate of its basis limit in a vacuum, with ωB97M-V's solvation energy added: Hartree–Fock in quadruple zeta, MP2's correlation extrapolated from triple and quadruple zeta (both by PySCF), and Psi4's DLPNO-CCSD(T) less its local MP2 in triple zeta, with its normal cut-offs, but for a tight one on pairs and looser ones on triples. The bases are jun-cc-pV(n+d)Z for H, B to F and Al to Cl, cc-pwCVnZ for the d block, and aug-cc-pwCVnZ less its highest diffuse shell for the heavier p block, with core potentials from Cu on. The d block's outer cores and the heavier p block's d shells are correlated, and other cores are frozen. On 14 small reactions of ours, the local approximation was 0.014 eV (0.6% of their mean size) from canonical CCSD(T) on average, and at most 0.04 eV (3%), and bound every complex a little too weakly.", "charges_and_bond_orders": "Charges, Wiberg's bond orders (both in intrinsic atomic orbitals) and frontier levels are ωB97M-V's in SMD. Atoms are numbered by their lines in that point's own structure, and angles are in degrees.", "free_energies": "A free energy adds to each method's energy the zero-point and thermal terms of a rigid rotor and harmonic oscillator, with Grimme's free-rotor entropy for soft modes, at 1 mol/L. Each state is the lowest arrangement that was found for it, with no symmetry number or entropy of conformers, so values are for one bond. Changes of conformer and of hydrogen bonds, the moves of protons away from an intermediate's centre or within the reactants' and products' complexes, and a metal's uptake of water are all taken to be fast.", "barriers_and_rates": "The barrier is the largest rise in free energy along the path, from the separate reactants, their complex, or any intermediate that is reached before that rise's top. B3LYP-D4, with estimated thermal terms, judges which minima off the path are so reached. But where such a minimum seemed deep enough to raise the barrier, and its way in lay within about 30 kJ/mol of that top, ωB97M-V at 25 °C settles it for all methods. Every method's barrier is along the path that is lowest by ωB97M-V, which needn't be its own lowest. Rates are Eyring's, with no tunnelling or recrossing. The continuum is that of pure water at 25 °C at every temperature, which is a rough stand-in for a hot or concentrated bath, and its own entropy is counted in the energy. Bringing molecules together costs a gas's entropy here, so a barrier from the separate reactants probably grows too fast with temperature, by roughly 15 kJ/mol in 100 K, and these rates give no reliable activation energy."}, "known_errors": "These calculations missed their check against measurements, in every method. On 31 measured rates of molecules in water, ωB97M-V's barriers are 13 kJ/mol (17%) off on average, which is over a hundredfold in rate. It orders 49 of 53 clearly different pairs of molecules' rates rightly, but its differences are about as far off as the measured ones are large. Against 19 etch rates of Si, Ge and their compounds, each taken as one site's barrier, it's 27 kJ/mol (30%) off, and orders only 16 of 21 clear pairs rightly, so it doesn't predict selectivities. Its 22 activation energies are 30 kJ/mol (51%) too low on average. No molecule tested an oxidation, fluoride's attack on Si, or any bond of Si or Ge but Si–O, and nothing tested HfO₂, ZrO₂, a low-k film or any III–V compound but AlN. For bonds of Ge, ωB97M-V rightly makes SiGe slower than Si in TMAH, but with a barrier 40 kJ/mol (46%) too high. That of Ge in H₂O₂ is 57 (83%) too high, which wrongly makes it slower than Si there, though it really etches far faster. In our own tests, three new searches in place of the one, with an earlier and less thorough way of following them up, moved 102 barriers by 4 kJ/mol (6%) on average, 13 of them by over 10, and by at most 26. Converging and vibrating the structures again in a triple-zeta basis on every atom moved 21 smaller cases' barriers by 1.2 kJ/mol (1.4%) on average, and by at most 4. The forces leave out the grid's response. Adding it, on a finer grid, moved 34 structures' free energies by 0.3 kJ/mol on average (0.4% of a typical barrier), and by at most 3.", "separate_reactants": {"about": "The zero of every level is the cluster alone at 1 mol/L, and the etchant together with its waters at 1 mol/L, each in the continuum.", "cluster": {"centre": "Ge2", "centre's_charge": 0.15, "centre's_neighbours": [{"atoms": "Ge2–H7", "group": "H, which leaves", "length_ang": 1.546, "bond_order": 0.97, "charge": -0.08}, {"atoms": "Ge2–Ge1", "group": "GeH₃", "length_ang": 2.437, "bond_order": 0.99, "charge": 0.28, "angle_from_the_leaving_atom": 110}, {"atoms": "Ge2–Ge3", "group": "GeH₃", "length_ang": 2.437, "bond_order": 0.99, "charge": 0.28, "angle_from_the_leaving_atom": 110}, {"atoms": "Ge2–H8", "group": "H", "length_ang": 1.546, "bond_order": 0.97, "charge": -0.08, "angle_from_the_leaving_atom": 107}], "highest_filled_eV": -9.348, "lowest_empty_eV": 1.337}, "etchant_with_its_waters": {"molecules": "HF", "highest_filled_eV": -14.328}}, "mechanism": "direct: no adduct of the new group was found to lie on the path", "lowest_path_found": [{"point": "the reactants' complex", "molecules": "Ge₃H₈ + HF", "free_energy_at_25_C_kJ_per_mol": {"ωB97M-V": 22.5, "PBE0-D3(BJ)": 20.3, "r²SCAN-D4": 21.1, "LC-ωPBE-D3(BJ)": 23.3, "CCSD(T)": 23.3, "ωB97M-V in C-PCM": 30.6}, "energy_without_thermal_terms_by_ωB97M-V_kJ_per_mol": -8.6, "centre": "Ge2", "centre's_charge": 0.16, "centre's_neighbours": [{"atoms": "Ge2–H4", "group": "H, which leaves", "length_ang": 1.558, "bond_order": 0.93, "charge": -0.11}, {"atoms": "Ge2–Ge1", "group": "GeH₃", "length_ang": 2.435, "bond_order": 0.99, "charge": 0.28, "angle_from_the_leaving_atom": 108}, {"atoms": "Ge2–Ge3", "group": "GeH₃", "length_ang": 2.435, "bond_order": 0.99, "charge": 0.28, "angle_from_the_leaving_atom": 109}, {"atoms": "Ge2–H9", "group": "H", "length_ang": 1.544, "bond_order": 0.97, "charge": -0.07, "angle_from_the_leaving_atom": 106}]}, {"point": "saddle 1", "what": "Between the two ends of its descents, Ge2–F5 forms, Ge2–H4 breaks and H13 moves from F5 to H4.", "unstable_mode_per_cm": "504i", "that_mode_mostly_changes": ["F5–H13", "Ge2–H4"], "free_energy_at_25_C_kJ_per_mol": {"ωB97M-V": 169.2, "PBE0-D3(BJ)": 171.7, "r²SCAN-D4": 162.4, "LC-ωPBE-D3(BJ)": 176.6, "CCSD(T)": 188.3, "ωB97M-V in C-PCM": 183.3}, "energy_without_thermal_terms_by_ωB97M-V_kJ_per_mol": 140.1, "centre": "Ge2", "centre's_charge": 0.46, "centre's_neighbours": [{"atoms": "Ge2–H4", "group": "H₂, which leaves", "length_ang": 1.919, "bond_order": 0.26, "charge": 0.01}, {"atoms": "Ge2–Ge1", "group": "GeH₃", "length_ang": 2.435, "bond_order": 0.97, "charge": 0.34, "angle_from_the_leaving_atom": 109}, {"atoms": "Ge2–Ge3", "group": "GeH₃", "length_ang": 2.434, "bond_order": 0.97, "charge": 0.34, "angle_from_the_leaving_atom": 109}, {"atoms": "Ge2–F5", "group": "F", "length_ang": 2.412, "bond_order": 0.13, "charge": -0.78, "hydrogen_bonds_accepted": 1, "angle_from_the_leaving_atom": 65}, {"atoms": "Ge2–H9", "group": "H", "length_ang": 1.557, "bond_order": 0.92, "charge": -0.09, "angle_from_the_leaving_atom": 77}], "other_changing_bonds": [{"atoms": "H4–H13", "length_ang": 0.825, "bond_order": 0.63}, {"atoms": "F5–H13", "length_ang": 1.581, "bond_order": 0.1}]}, {"point": "the products' complex", "molecules": "Ge₃H₇F + H₂", "free_energy_at_25_C_kJ_per_mol": {"ωB97M-V": -15.5, "PBE0-D3(BJ)": -7.4, "r²SCAN-D4": -18.3, "LC-ωPBE-D3(BJ)": -10.1, "CCSD(T)": -6.1, "ωB97M-V in C-PCM": -10.7}, "energy_without_thermal_terms_by_ωB97M-V_kJ_per_mol": -27.6, "centre": "Ge2", "centre's_charge": 0.62, "centre's_neighbours": [{"atoms": "Ge2–H4", "group": "H₂, which leaves", "length_ang": 3.178, "bond_order": 0, "charge": 0.0}, {"atoms": "Ge2–Ge1", "group": "GeH₃", "length_ang": 2.444, "bond_order": 0.96, "charge": 0.28}, {"atoms": "Ge2–Ge3", "group": "GeH₃", "length_ang": 2.443, "bond_order": 0.97, "charge": 0.28}, {"atoms": "Ge2–F5", "group": "F", "length_ang": 1.832, "bond_order": 0.57, "charge": -0.62, "hydrogen_bonds_accepted": 0}, {"atoms": "Ge2–H9", "group": "H", "length_ang": 1.544, "bond_order": 0.94, "charge": -0.09}], "imaginary_modes_counted_as_real_per_cm": ["55i", "16i"]}], "barrier": {"at_25_C_kJ_per_mol": {"ωB97M-V": 169.2, "PBE0-D3(BJ)": 171.7, "r²SCAN-D4": 162.4, "LC-ωPBE-D3(BJ)": 176.6, "CCSD(T)": 188.3, "ωB97M-V in C-PCM": 183.3}, "range_over_the_methods_kJ_per_mol": 25.9, "that_range_as_percent_of_ωB97M-V's_barrier": 15, "by_ωB97M-V_it_runs": "from the separate reactants to saddle 1", "its_parts_by_ωB97M-V_kJ_per_mol": {"energy_in_a_vacuum": 174.0, "the_continuum": -33.9, "zero_point_energy": -0.2, "thermal_enthalpy": -1.1, "minus_T_times_entropy": 30.4}, "the_same_rise_by_the_structures'_B3LYP-D4_kJ_per_mol": 162.4}, "rates": [{"celsius": 25, "barrier_by_ωB97M-V_kJ_per_mol": 169.2, "log10_of_the_rate_per_second_with_1_mol_per_L_of_etchant": {"ωB97M-V": -16.9, "PBE0-D3(BJ)": -17.3, "r²SCAN-D4": -15.6, "LC-ωPBE-D3(BJ)": -18.1, "CCSD(T)": -20.2, "ωB97M-V in C-PCM": -19.3}, "log10_of_the_dilute_rate_constant_from_the_separate_reactants_by_ωB97M-V_L_per_mol_s": -16.9}, {"celsius": 80, "barrier_by_ωB97M-V_kJ_per_mol": 174.9, "log10_of_the_rate_per_second_with_1_mol_per_L_of_etchant": {"ωB97M-V": -13.0, "PBE0-D3(BJ)": -13.4, "r²SCAN-D4": -12.0, "LC-ωPBE-D3(BJ)": -14.1, "CCSD(T)": -15.8, "ωB97M-V in C-PCM": -15.1}}], "net_reaction": {"about": "That bond's reaction with the neutral reagent, between separate molecules in the continuum with no explicit water, each at 1 mol/L but for water, which is pure. Against eight measured equilibria, ωB97M-V's net reactions are 28 kJ/mol (109%) too favourable for the four in which HF replaces a borate's OH, and 6 (47%) off on average for the rest. Against the NBS tables (Wagman et al., J. Phys. Chem. Ref. Data 11, Suppl. 2, 1982), ωB97M-V in SMD hydrates a lone HF 14 kJ/mol (43%) too weakly, and a water 4 kJ/mol (16%) too strongly, which by itself makes the side with HF too high.", "smiles": "F + [GeH3][GeH2][GeH3] >> [F][GeH]([GeH3])[GeH3] + [H][H]", "free_energy_at_25_C_kJ_per_mol": {"ωB97M-V": -27.2, "PBE0-D3(BJ)": -18.7, "r²SCAN-D4": -31.8, "LC-ωPBE-D3(BJ)": -21.8, "CCSD(T)": -19.0, "ωB97M-V in C-PCM": -24.4}, "energy_without_thermal_terms_by_ωB97M-V_kJ_per_mol": -21.5}, "starts_in_the_search": 20255, "series": ["Ge–H, with H or GeH₃ on the centre, in which what changes is the number of GeH₃ groups on the centre", "MH–H with two M′H₃ groups, in which what changes is the elements M and M′", "GeH(GeH₃)₂–H with each etchant"], "structures_ang": {"the separate cluster": ["Ge 0.078 -1.775 1.013", "Ge -0.942 0.286 0.205", "Ge 0.616 1.564 -1.163", "H 1.325 -1.458 1.865", "H -0.905 -2.591 1.881", "H 0.518 -2.656 -0.175", "H -2.202 -0.053 -0.624", "H -1.400 1.145 1.406", "H -0.028 2.865 -1.689", "H 1.074 0.728 -2.376", "H 1.867 1.945 -0.344"], "the reactants' complex": ["Ge 2.002 -0.597 -1.115", "Ge 0.327 0.812 -0.049", "Ge -1.933 -0.030 -0.381", "H 0.637 0.852 1.477", "F -0.884 -0.117 3.387", "H 3.427 -0.058 -0.868", "H 1.757 -0.653 -2.637", "H 1.916 -2.031 -0.554", "H 0.441 2.274 -0.532", "H -2.275 -0.048 -1.885", "H -2.970 0.850 0.346", "H -2.045 -1.469 0.161", "H -0.398 0.215 2.650"], "saddle 1": ["Ge -2.247 -0.019 -0.249", "Ge 0.140 -0.406 -0.530", "Ge 1.785 -0.576 1.256", "H 0.817 0.783 -1.876", "F 0.218 1.913 0.127", "H -2.690 1.034 -1.278", "H -2.489 0.487 1.181", "H -3.001 -1.341 -0.486", "H 0.452 -1.362 -1.720", "H 1.160 -0.019 2.544", "H 2.171 -2.056 1.445", "H 3.021 0.244 0.854", "H 0.663 1.319 -1.269"], "the products' complex": ["Ge 0.386 2.116 0.142", "Ge -0.696 -0.006 0.688", "Ge -0.831 -1.668 -1.097", "H 2.370 -0.812 0.474", "F -2.445 0.459 0.974", "H 1.830 1.857 -0.322", "H -0.402 2.789 -0.998", "H 0.400 3.046 1.371", "H -0.309 -0.582 2.068", "H -1.602 -2.911 -0.613", "H -1.572 -1.044 -2.294", "H 0.586 -2.080 -1.535", "H 2.284 -1.166 1.142"]}, "run_times": ["search by a learned potential (OrbMol-v2) plus a model of solvation, 3 runs (11 to 13 atoms): 69 to 979 s each on 16 vCPUs (AMD EPYC).", "convergence of saddles, with the descents to their ends, by B3LYP-D4 in C-PCM water, in PySCF (13 atoms): 419 s on 4 vCPUs (AMD EPYC).", "relaxation of the lowest candidates by B3LYP-D4 in C-PCM water, in PySCF, 6 runs (2 to 13 atoms): 12 to 248 s each on 4 vCPUs (AMD EPYC, Intel Xeon).", "vibrations by B3LYP-D4 in C-PCM water, in PySCF, 3 runs (13 atoms): 143 to 175 s each on 16 vCPUs (AMD EPYC, Intel Xeon).", "vibrations by B3LYP-D4 in C-PCM water, in PySCF, 4 runs (2 to 11 atoms): 4 to 311 s each on 4 vCPUs (AMD EPYC).", "search by a learned potential (OrbMol-v2) plus a model of solvation, 2 runs (2 atoms): 11 to 13 s each on 4 vCPUs (AMD EPYC).", "def2-TZVPD single points in PySCF, in four functionals in SMD water, and in ωB97M-V also in C-PCM and a vacuum, 7 runs (2 to 13 atoms): 5 to 171 s each on 4 vCPUs (AMD EPYC, Intel Xeon)."]}